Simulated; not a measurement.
{"formula": "VS3O9", "space_group": "Cc", "property": "effective masses", "method": {"name": "r²SCAN+U without spin–orbit coupling or phonons, as the bare bands' conductivity masses, averaged over each edge's carriers at 300 K", "program": "The DFT code and BoltzTraP2 26.3.1"}, "notes": ["A carrier's mass is the harmonic mean over directions.", "The distance to the next band is the least at one k-point, among the states within 0.1 eV of the edge.", "The masses are averaged over magnetic domains.", "The moments are held in their order, which a real crystal may have lost at 300 K. Another order, even of nearly the same energy, can halve or double a heavy mass.", "Values are capped at 50 mₑ. A heavier mass is only rough, and the interpolation's noise can make it far too light.", "These masses can depend strongly on the U, and with the same U two codes differed by a quarter in one of our tests. Real carriers in such a crystal may hop as small polarons, which are left out.", "The remaining notes are on the crystal's structure and ground state.", "In our tests on oxides, the gap in r²SCAN with a U missed measured ones by 0.5 eV on average, and was about as often too wide as too narrow.", "r²SCAN+U can choose the wrong magnetic order, or give one to a crystal that really has none."], "caution": "Some of these results are doubtful; see the notes after them.", "structure": {"cell": {"a": 13.334, "b": 6.692, "c": 9.607, "beta": 123.07}, "sites": [["V", "4a", 0, 0.2041, 0], ["S", "4a", 0.0455, 0.3383, 0.69], ["S", "4a", 0.2701, 0.0141, 0.7723], ["S", "4a", 0.3598, 0.3688, 0.7019], ["O", "4a", 0.0391, 0.3175, 0.8369], ["O", "4a", 0.0508, 0.4529, 0.1471], ["O", "4a", 0.1562, 0.0227, 0.1167], ["O", "4a", 0.2646, 0.1447, 0.8861], ["O", "4a", 0.2402, 0.4299, 0.5831], ["O", "4a", 0.3333, 0.1731, 0.3425], ["O", "4a", 0.3556, 0.123, 0.7208], ["O", "4a", 0.4132, 0.4431, 0.8709], ["O", "4a", 0.4462, 0.388, 0.6548]], "relaxed_in": "r²SCAN+U (U = 1 eV on V)", "starting_structure": "a calculated one from the Alexandria database"}, "values": {"electron_mass_mₑ": "over 50", "electron_masses_by_direction_mₑ": {"at 21° from [101]": 29, "along b": "over 50", "along [10−1]": "over 50"}, "electron_density_of_states_mass_mₑ": 19, "effective_density_of_conduction_states_at_300_K_per_cm3": 2e+21, "distance_to_the_next_conduction_band_of_its_spin_eV": 0.0, "hole_mass_mₑ": 47, "hole_masses_by_direction_mₑ": {"at 10° from the normal to the bc plane": 32, "at 10° from c": "over 50", "along b": "over 50"}, "hole_density_of_states_mass_mₑ": 16, "effective_density_of_valence_states_at_300_K_per_cm3": 1.6e+21, "distance_to_the_next_valence_band_of_its_spin_eV": 0.01}, "ground_state": {"method": "r²SCAN+U", "program": "dft", "energy_above_hull_meV_per_atom": 89, "magnetic_order": "antiferromagnetic"}, "notes_on_the_results": {"notes": ["Electrons: 28.6 mₑ at 21° from [101], 110 along b and 170 along [10−1], with a harmonic mean of 60. Their density-of-states mass, with all bands and valleys, is 18.6 mₑ. At the edge's own wavevector, the next band of its spin lies 0.07 eV higher. Among the states within 0.1 eV of the edge, that vertical distance falls to zero.", "Holes: 32.4 mₑ at 10° from the normal to the bc plane, 51 at 10° from c and 76 along b, with a harmonic mean of 47.2. Their density-of-states mass, with all bands and valleys, is 15.9 mₑ. At the edge's own wavevector, the next band of its spin lies 0.06 eV lower. Among the states within 0.1 eV of the edge, that vertical distance falls to about 0.01 eV.", "The magnetic cell is twice as large as the crystal's primitive cell. That folds the bands, so the next band can be the same one, brought from another wavevector.", "The interpolation failed our checks on a uniform k-mesh of 90 points, so these masses are from one of 240, with any finer points near the band edges."], "on_the_method": {"known_error": "We have no test on magnets or on bands as narrow as its electrons' and holes', whose masses depend strongly on the functional and the U, and whose real carriers often hop as small polarons."}}, "run_times": {"this_property": ["r²SCAN+U single point with band energies, 10 runs (52 atoms, 60 k-points, spin-polarised): from 77 s (bands at 1 k-point) to 9.8 min (bands at 320 k-points) on 16 vCPUs (AMD EPYC), summing to 53 min.", "BoltzTraP2, band interpolation and Boltzmann transport, 2 runs (52 atoms, 20 bands): 3 s (60 irreducible k-points) and 6 s (359 irreducible k-points) on 4 vCPUs (AMD EPYC).", "Together these used 14 vCPU-hours."]}}